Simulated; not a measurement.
{"series": "dissociative adsorption, as the site changes (reaction: SiH₃CH₃(g) → SiH₃* + CH₃*; crystal: Si; face: (001)-2×1; cover of the other sites: H; site's atoms: Ge and Ge)", "what_changes": "the site", "about": "These values are gathered from the members' own records, and the series may have further members that aren't given here. A pair of members is compared in the methods that have both. The methods disagree on it if two put it in opposite orders, each by more than any stated margin, and it's otherwise too close to tell if one is within that margin. Signs are counted likewise. A percentage is null where the mean size is within the margin. Agreement between methods doesn't show that they're right.", "quantities": [{"quantity": "the barrier from the lowest earlier minimum on the surface to the saddle, in eV", "methods_and_checks": [{"for": ["at neighbouring atoms of two dimers in one row (bare Ge and bare Ge)"], "about": "Plane-wave PAW DFT on slabs in the DFT code, with no zero-point terms. A learned potential proposed the structures, r²SCAN+rVV10 converged them, and any other method is a single point on those. This sort of step missed our check against measurements. Against 3 measured activation energies of hydrides' and HCl's sticking on Si(001) and Ge(001), with zero-point terms added and the lowest of our mechanisms for each, r²SCAN+rVV10 was off by 0.33 eV on average (98% of their mean size), and too low in each. On the same structures the error was 0.26 eV (77%) in HSE06-D3(BJ), 0.21 eV (62%) in rev-vdW-DF2, 0.19 eV (57%) in RPBE. An apparent activation energy of sticking is only a rough measure of the saddle's energy from the gas. RPBE has no dispersion term, so can put a state that dispersion binds, as it does a large adsorbed molecule, far too high. The methods' agreement is therefore also counted without it."}, {"for": ["at the two atoms of one dimer (bare Ge and bare Ge)"], "about": "Plane-wave PAW DFT on slabs in the DFT code, with no zero-point terms. A learned potential proposed the structures, r²SCAN+rVV10 converged them, and any other method is a single point on those. This sort of step missed our check against measurements. Against 3 measured activation energies of hydrides' and HCl's sticking on Si(001) and Ge(001), with zero-point terms added and the lowest of our mechanisms for each, r²SCAN+rVV10 was off by 0.33 eV on average (98% of their mean size), and too low in each. On the same structures the error was 0.26 eV (77%) in HSE06-D3(BJ), 0.21 eV (62%) in rev-vdW-DF2, 0.19 eV (57%) in RPBE. An apparent activation energy of sticking is only a rough measure of the saddle's energy from the gas. RPBE has no dispersion term, so can put a state that dispersion binds, as it does a large adsorbed molecule, far too high. The methods' agreement is therefore also counted without it. A value “on a cluster” is a hybrid's on the slab, corrected to the named method on a cluster that is cut from it, and so isn't independent of that hybrid's."}], "members": [{"member": "at neighbouring atoms of two dimers in one row (bare Ge and bare Ge)", "r²SCAN+rVV10": 1.16, "HSE06-D3(BJ)": 1.12, "rev-vdW-DF2": 1.19, "RPBE": 1.26}, {"member": "at the two atoms of one dimer (bare Ge and bare Ge)", "r²SCAN+rVV10": 1.49, "CCSD(T) on a cluster": 1.54, "HSE06-D3(BJ)": 1.5, "rev-vdW-DF2": 1.46, "RPBE": 1.51, "ωB97M-V": 1.54}], "agreement": {"margin": 0.03, "all methods but RPBE and CCSD(T) on a cluster": {"on_each_member's_sign": {"agree": 2, "disagree": 0}, "on_each_pair's_order": {"agree": 1, "disagree": 0}}, "all methods": {"on_each_member's_sign": {"agree": 2, "disagree": 0}, "on_each_pair's_order": {"agree": 1, "disagree": 0}}, "HSE06-D3(BJ) against r²SCAN+rVV10": {"on_each_member's_sign": {"agree": 2, "disagree": 0}, "on_each_pair's_order": {"agree": 1, "disagree": 0}, "mean_difference": -0.015, "mean_absolute_difference_as_percent_of_the_mean_size": 1.9, "mean_absolute_difference_in_changes_between_members_as_percent_of_their_mean_size": 15.2}, "rev-vdW-DF2 against r²SCAN+rVV10": {"on_each_member's_sign": {"agree": 2, "disagree": 0}, "on_each_pair's_order": {"agree": 1, "disagree": 0}, "mean_difference": 0.0, "mean_absolute_difference_as_percent_of_the_mean_size": 2.3, "mean_absolute_difference_in_changes_between_members_as_percent_of_their_mean_size": 18.2}, "RPBE against r²SCAN+rVV10": {"on_each_member's_sign": {"agree": 2, "disagree": 0}, "on_each_pair's_order": {"agree": 1, "disagree": 0}, "mean_difference": 0.06, "mean_absolute_difference_as_percent_of_the_mean_size": 4.5, "mean_absolute_difference_in_changes_between_members_as_percent_of_their_mean_size": 24.2}}}, {"quantity": "the largest rise on the whole way from the reactants to the products, any desorption included, in eV", "methods_and_checks": [{"for": ["at neighbouring atoms of two dimers in one row (bare Ge and bare Ge)"], "about": "Plane-wave PAW DFT on slabs in the DFT code, with no zero-point terms. A learned potential proposed the structures, r²SCAN+rVV10 converged them, and any other method is a single point on those. This sort of step missed our check against measurements. Against 3 measured activation energies of hydrides' and HCl's sticking on Si(001) and Ge(001), with zero-point terms added and the lowest of our mechanisms for each, r²SCAN+rVV10 was off by 0.33 eV on average (98% of their mean size), and too low in each. On the same structures the error was 0.26 eV (77%) in HSE06-D3(BJ), 0.21 eV (62%) in rev-vdW-DF2, 0.19 eV (57%) in RPBE. An apparent activation energy of sticking is only a rough measure of the saddle's energy from the gas. RPBE has no dispersion term, so can put a state that dispersion binds, as it does a large adsorbed molecule, far too high. The methods' agreement is therefore also counted without it."}, {"for": ["at the two atoms of one dimer (bare Ge and bare Ge)"], "about": "Plane-wave PAW DFT on slabs in the DFT code, with no zero-point terms. A learned potential proposed the structures, r²SCAN+rVV10 converged them, and any other method is a single point on those. This sort of step missed our check against measurements. Against 3 measured activation energies of hydrides' and HCl's sticking on Si(001) and Ge(001), with zero-point terms added and the lowest of our mechanisms for each, r²SCAN+rVV10 was off by 0.33 eV on average (98% of their mean size), and too low in each. On the same structures the error was 0.26 eV (77%) in HSE06-D3(BJ), 0.21 eV (62%) in rev-vdW-DF2, 0.19 eV (57%) in RPBE. An apparent activation energy of sticking is only a rough measure of the saddle's energy from the gas. RPBE has no dispersion term, so can put a state that dispersion binds, as it does a large adsorbed molecule, far too high. The methods' agreement is therefore also counted without it. A value “on a cluster” is a hybrid's on the slab, corrected to the named method on a cluster that is cut from it, and so isn't independent of that hybrid's."}], "members": [{"member": "at neighbouring atoms of two dimers in one row (bare Ge and bare Ge)", "r²SCAN+rVV10": 1.16, "HSE06-D3(BJ)": 1.12, "rev-vdW-DF2": 1.19, "RPBE": 1.34}, {"member": "at the two atoms of one dimer (bare Ge and bare Ge)", "r²SCAN+rVV10": 1.49, "CCSD(T) on a cluster": 1.54, "HSE06-D3(BJ)": 1.5, "rev-vdW-DF2": 1.46, "RPBE": 1.7, "ωB97M-V": 1.54}], "agreement": {"margin": 0.03, "all methods but RPBE and CCSD(T) on a cluster": {"on_each_member's_sign": {"agree": 2, "disagree": 0}, "on_each_pair's_order": {"agree": 1, "disagree": 0}}, "all methods": {"on_each_member's_sign": {"agree": 2, "disagree": 0}, "on_each_pair's_order": {"agree": 1, "disagree": 0}}, "HSE06-D3(BJ) against r²SCAN+rVV10": {"on_each_member's_sign": {"agree": 2, "disagree": 0}, "on_each_pair's_order": {"agree": 1, "disagree": 0}, "mean_difference": -0.015, "mean_absolute_difference_as_percent_of_the_mean_size": 1.9, "mean_absolute_difference_in_changes_between_members_as_percent_of_their_mean_size": 15.2}, "rev-vdW-DF2 against r²SCAN+rVV10": {"on_each_member's_sign": {"agree": 2, "disagree": 0}, "on_each_pair's_order": {"agree": 1, "disagree": 0}, "mean_difference": 0.0, "mean_absolute_difference_as_percent_of_the_mean_size": 2.3, "mean_absolute_difference_in_changes_between_members_as_percent_of_their_mean_size": 18.2}, "RPBE against r²SCAN+rVV10": {"on_each_member's_sign": {"agree": 2, "disagree": 0}, "on_each_pair's_order": {"agree": 1, "disagree": 0}, "mean_difference": 0.195, "mean_absolute_difference_as_percent_of_the_mean_size": 14.7, "mean_absolute_difference_in_changes_between_members_as_percent_of_their_mean_size": 9.1}}}, {"quantity": "the saddle's energy from the gas, in eV", "methods_and_checks": [{"for": ["at neighbouring atoms of two dimers in one row (bare Ge and bare Ge)"], "about": "Plane-wave PAW DFT on slabs in the DFT code, with no zero-point terms. A learned potential proposed the structures, r²SCAN+rVV10 converged them, and any other method is a single point on those. This sort of step missed our check against measurements. Against 3 measured activation energies of hydrides' and HCl's sticking on Si(001) and Ge(001), with zero-point terms added and the lowest of our mechanisms for each, r²SCAN+rVV10 was off by 0.33 eV on average (98% of their mean size), and too low in each. On the same structures the error was 0.26 eV (77%) in HSE06-D3(BJ), 0.21 eV (62%) in rev-vdW-DF2, 0.19 eV (57%) in RPBE. An apparent activation energy of sticking is only a rough measure of the saddle's energy from the gas. RPBE has no dispersion term, so can put a state that dispersion binds, as it does a large adsorbed molecule, far too high. The methods' agreement is therefore also counted without it."}, {"for": ["at the two atoms of one dimer (bare Ge and bare Ge)"], "about": "Plane-wave PAW DFT on slabs in the DFT code, with no zero-point terms. A learned potential proposed the structures, r²SCAN+rVV10 converged them, and any other method is a single point on those. This sort of step missed our check against measurements. Against 3 measured activation energies of hydrides' and HCl's sticking on Si(001) and Ge(001), with zero-point terms added and the lowest of our mechanisms for each, r²SCAN+rVV10 was off by 0.33 eV on average (98% of their mean size), and too low in each. On the same structures the error was 0.26 eV (77%) in HSE06-D3(BJ), 0.21 eV (62%) in rev-vdW-DF2, 0.19 eV (57%) in RPBE. An apparent activation energy of sticking is only a rough measure of the saddle's energy from the gas. RPBE has no dispersion term, so can put a state that dispersion binds, as it does a large adsorbed molecule, far too high. The methods' agreement is therefore also counted without it. A value “on a cluster” is a hybrid's on the slab, corrected to the named method on a cluster that is cut from it, and so isn't independent of that hybrid's."}], "members": [{"member": "at neighbouring atoms of two dimers in one row (bare Ge and bare Ge)", "r²SCAN+rVV10": 0.75, "HSE06-D3(BJ)": 0.57, "rev-vdW-DF2": 0.63, "RPBE": 1.34}, {"member": "at the two atoms of one dimer (bare Ge and bare Ge)", "r²SCAN+rVV10": 1.01, "CCSD(T) on a cluster": 1.04, "HSE06-D3(BJ)": 0.9, "rev-vdW-DF2": 1.01, "RPBE": 1.7, "ωB97M-V": 0.97}], "agreement": {"margin": 0.03, "all methods but RPBE and CCSD(T) on a cluster": {"on_each_member's_sign": {"agree": 2, "disagree": 0}, "on_each_pair's_order": {"agree": 1, "disagree": 0}}, "all methods": {"on_each_member's_sign": {"agree": 2, "disagree": 0}, "on_each_pair's_order": {"agree": 1, "disagree": 0}}, "HSE06-D3(BJ) against r²SCAN+rVV10": {"on_each_member's_sign": {"agree": 2, "disagree": 0}, "on_each_pair's_order": {"agree": 1, "disagree": 0}, "mean_difference": -0.145, "mean_absolute_difference_as_percent_of_the_mean_size": 16.5, "mean_absolute_difference_in_changes_between_members_as_percent_of_their_mean_size": 26.9}, "rev-vdW-DF2 against r²SCAN+rVV10": {"on_each_member's_sign": {"agree": 2, "disagree": 0}, "on_each_pair's_order": {"agree": 1, "disagree": 0}, "mean_difference": -0.06, "mean_absolute_difference_as_percent_of_the_mean_size": 6.8, "mean_absolute_difference_in_changes_between_members_as_percent_of_their_mean_size": 46.2}, "RPBE against r²SCAN+rVV10": {"on_each_member's_sign": {"agree": 2, "disagree": 0}, "on_each_pair's_order": {"agree": 1, "disagree": 0}, "mean_difference": 0.64, "mean_absolute_difference_as_percent_of_the_mean_size": 72.7, "mean_absolute_difference_in_changes_between_members_as_percent_of_their_mean_size": 38.5}}}, {"quantity": "the adsorption energy, in eV", "methods_and_checks": [{"for": ["at neighbouring atoms of two dimers in one row (bare Ge and bare Ge)"], "about": "Plane-wave PAW DFT on slabs in the DFT code, with no zero-point terms. A learned potential proposed the structures, r²SCAN+rVV10 converged them, and any other method is a single point on those. This sort of step missed our check against measurements. Against 3 measured activation energies of hydrides' and HCl's sticking on Si(001) and Ge(001), with zero-point terms added and the lowest of our mechanisms for each, r²SCAN+rVV10 was off by 0.33 eV on average (98% of their mean size), and too low in each. On the same structures the error was 0.26 eV (77%) in HSE06-D3(BJ), 0.21 eV (62%) in rev-vdW-DF2, 0.19 eV (57%) in RPBE. An apparent activation energy of sticking is only a rough measure of the saddle's energy from the gas. RPBE has no dispersion term, so can put a state that dispersion binds, as it does a large adsorbed molecule, far too high. The methods' agreement is therefore also counted without it."}, {"for": ["at the two atoms of one dimer (bare Ge and bare Ge)"], "about": "Plane-wave PAW DFT on slabs in the DFT code, with no zero-point terms. A learned potential proposed the structures, r²SCAN+rVV10 converged them, and any other method is a single point on those. This sort of step missed our check against measurements. Against 3 measured activation energies of hydrides' and HCl's sticking on Si(001) and Ge(001), with zero-point terms added and the lowest of our mechanisms for each, r²SCAN+rVV10 was off by 0.33 eV on average (98% of their mean size), and too low in each. On the same structures the error was 0.26 eV (77%) in HSE06-D3(BJ), 0.21 eV (62%) in rev-vdW-DF2, 0.19 eV (57%) in RPBE. An apparent activation energy of sticking is only a rough measure of the saddle's energy from the gas. RPBE has no dispersion term, so can put a state that dispersion binds, as it does a large adsorbed molecule, far too high. The methods' agreement is therefore also counted without it. A value “on a cluster” is a hybrid's on the slab, corrected to the named method on a cluster that is cut from it, and so isn't independent of that hybrid's."}], "members": [{"member": "at neighbouring atoms of two dimers in one row (bare Ge and bare Ge)", "r²SCAN+rVV10": -0.41, "HSE06-D3(BJ)": -0.56, "rev-vdW-DF2": -0.56, "RPBE": 0.08}, {"member": "at the two atoms of one dimer (bare Ge and bare Ge)", "r²SCAN+rVV10": -0.48, "CCSD(T) on a cluster": -0.5, "HSE06-D3(BJ)": -0.6, "rev-vdW-DF2": -0.45, "RPBE": 0.19, "ωB97M-V": -0.57}], "agreement": {"margin": 0.03, "all methods but RPBE and CCSD(T) on a cluster": {"on_each_member's_sign": {"agree": 2, "disagree": 0}, "on_each_pair's_order": {"agree": 0, "disagree": 1}}, "all methods": {"on_each_member's_sign": {"agree": 0, "disagree": 2}, "on_each_pair's_order": {"agree": 0, "disagree": 1}}, "HSE06-D3(BJ) against r²SCAN+rVV10": {"on_each_member's_sign": {"agree": 2, "disagree": 0}, "on_each_pair's_order": {"agree": 1, "disagree": 0}, "mean_difference": -0.135, "mean_absolute_difference_as_percent_of_the_mean_size": 30.3, "mean_absolute_difference_in_changes_between_members_as_percent_of_their_mean_size": 42.9}, "rev-vdW-DF2 against r²SCAN+rVV10": {"on_each_member's_sign": {"agree": 2, "disagree": 0}, "on_each_pair's_order": {"agree": 0, "disagree": 1}, "mean_difference": -0.06, "mean_absolute_difference_as_percent_of_the_mean_size": 20.2, "mean_absolute_difference_in_changes_between_members_as_percent_of_their_mean_size": 257.1}, "RPBE against r²SCAN+rVV10": {"on_each_member's_sign": {"agree": 0, "disagree": 2}, "on_each_pair's_order": {"agree": 0, "disagree": 1}, "mean_difference": 0.58, "mean_absolute_difference_as_percent_of_the_mean_size": 130.3, "mean_absolute_difference_in_changes_between_members_as_percent_of_their_mean_size": 257.1}}}, {"quantity": "the reaction energy, in eV", "methods_and_checks": [{"for": ["at neighbouring atoms of two dimers in one row (bare Ge and bare Ge)"], "about": "Plane-wave PAW DFT on slabs in the DFT code, with no zero-point terms. A learned potential proposed the structures, r²SCAN+rVV10 converged them, and any other method is a single point on those. This sort of step missed our check against measurements. Against 3 measured activation energies of hydrides' and HCl's sticking on Si(001) and Ge(001), with zero-point terms added and the lowest of our mechanisms for each, r²SCAN+rVV10 was off by 0.33 eV on average (98% of their mean size), and too low in each. On the same structures the error was 0.26 eV (77%) in HSE06-D3(BJ), 0.21 eV (62%) in rev-vdW-DF2, 0.19 eV (57%) in RPBE. An apparent activation energy of sticking is only a rough measure of the saddle's energy from the gas. RPBE has no dispersion term, so can put a state that dispersion binds, as it does a large adsorbed molecule, far too high. The methods' agreement is therefore also counted without it."}, {"for": ["at the two atoms of one dimer (bare Ge and bare Ge)"], "about": "Plane-wave PAW DFT on slabs in the DFT code, with no zero-point terms. A learned potential proposed the structures, r²SCAN+rVV10 converged them, and any other method is a single point on those. This sort of step missed our check against measurements. Against 3 measured activation energies of hydrides' and HCl's sticking on Si(001) and Ge(001), with zero-point terms added and the lowest of our mechanisms for each, r²SCAN+rVV10 was off by 0.33 eV on average (98% of their mean size), and too low in each. On the same structures the error was 0.26 eV (77%) in HSE06-D3(BJ), 0.21 eV (62%) in rev-vdW-DF2, 0.19 eV (57%) in RPBE. An apparent activation energy of sticking is only a rough measure of the saddle's energy from the gas. RPBE has no dispersion term, so can put a state that dispersion binds, as it does a large adsorbed molecule, far too high. The methods' agreement is therefore also counted without it. A value “on a cluster” is a hybrid's on the slab, corrected to the named method on a cluster that is cut from it, and so isn't independent of that hybrid's."}], "members": [{"member": "at neighbouring atoms of two dimers in one row (bare Ge and bare Ge)", "r²SCAN+rVV10": -1.89, "HSE06-D3(BJ)": -2.09, "rev-vdW-DF2": -1.8, "RPBE": -1.29}, {"member": "at the two atoms of one dimer (bare Ge and bare Ge)", "r²SCAN+rVV10": -1.73, "CCSD(T) on a cluster": -1.86, "HSE06-D3(BJ)": -1.87, "rev-vdW-DF2": -1.45, "RPBE": -0.96, "ωB97M-V": -1.85}], "agreement": {"margin": 0.03, "all methods but RPBE and CCSD(T) on a cluster": {"on_each_member's_sign": {"agree": 2, "disagree": 0}, "on_each_pair's_order": {"agree": 1, "disagree": 0}}, "all methods": {"on_each_member's_sign": {"agree": 2, "disagree": 0}, "on_each_pair's_order": {"agree": 1, "disagree": 0}}, "HSE06-D3(BJ) against r²SCAN+rVV10": {"on_each_member's_sign": {"agree": 2, "disagree": 0}, "on_each_pair's_order": {"agree": 1, "disagree": 0}, "mean_difference": -0.17, "mean_absolute_difference_as_percent_of_the_mean_size": 9.4, "mean_absolute_difference_in_changes_between_members_as_percent_of_their_mean_size": 37.5}, "rev-vdW-DF2 against r²SCAN+rVV10": {"on_each_member's_sign": {"agree": 2, "disagree": 0}, "on_each_pair's_order": {"agree": 1, "disagree": 0}, "mean_difference": 0.185, "mean_absolute_difference_as_percent_of_the_mean_size": 10.2, "mean_absolute_difference_in_changes_between_members_as_percent_of_their_mean_size": 118.8}, "RPBE against r²SCAN+rVV10": {"on_each_member's_sign": {"agree": 2, "disagree": 0}, "on_each_pair's_order": {"agree": 1, "disagree": 0}, "mean_difference": 0.685, "mean_absolute_difference_as_percent_of_the_mean_size": 37.8, "mean_absolute_difference_in_changes_between_members_as_percent_of_their_mean_size": 106.3}}}]}